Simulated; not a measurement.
{"formula": "Mg3ZnTe4", "space_group": "P-43m", "property": "point defect", "of": {"defect": "Zn on Te's site"}, "method": {"name": "r²SCAN+rVV10 supercell at one k-point, searched from several starting structures in PBEsol, corrected for its size, and set against HSE06's band edges", "program": "VASP 6.6.1, with our DFT code for the band edges and the permittivity, and pydefect 0.10.1 for the correction", "known_error": "This sort of defect wasn't checked systematically, but donors' levels deeper than 0.1 eV were 0.4 eV from measured ones on average, and anion vacancies' 0.6 eV; formation energies were 0.5 eV off for Schottky and Frenkel pairs, nearly all in halides, and a like calculation of neutral oxygen vacancies was 0.8 eV off."}, "notes": ["Charges from +2 to −4 were calculated, in a supercell of 48 atoms whose images lie 11.0 Å apart. There, at one k-point, VASP relaxed 20 defect structures with PBEsol, and then, with r²SCAN+rVV10, the best at each charge that the defect held. A relaxation stops, often at its first step in the second functional, once it is predicted to gain under 4 meV more in the first or 8 meV in the second, and that gain is counted. One that runs out of steps may have up to 50 meV left. The size correction (after Kumagai and Oba) uses a static permittivity of 8.0.", "The remaining notes are on the crystal's structure and ground state.", "The gap in r²SCAN+rVV10 is typically 20 to 30% too narrow, by our tests.", "With spin–orbit coupling a gap in r²SCAN+rVV10 is usually too narrow, so it needn't be nearer the real one than the gap without."], "caution": "Some of these results are doubtful; see the notes after them.", "structure": {"cell": {"a": 6.351}, "sites": [["Mg", "3c", 0, 0.5, 0.5], ["Zn", "1a", 0, 0, 0], ["Te", "4e", 0.242, 0.242, 0.242]], "relaxed_in": "r²SCAN+rVV10", "starting_structure": "a calculated one from the Alexandria database"}, "values": {"host_band_gap_eV": 2.82, "stable_charges": [2, 1, 0, -1], "further_charges_may_be_stable": true, "transition_levels": [{"charges": "+2/+1", "above_valence_band_eV": 1.28, "below_conduction_band_eV": 1.54}, {"charges": "+1/0", "above_valence_band_eV": 1.4, "below_conduction_band_eV": 1.42}, {"charges": "0/-1", "above_valence_band_eV": 2.27, "below_conduction_band_eV": 0.55}], "formation_energy_with_fermi_level_at_valence_band_top_eV": {"+2": 0.55, "+1": 1.83, "0": 3.23, "-1": 5.5, "-2": 8.45, "-3": 12.13}, "formation_energy_with_fermi_level_in_mid_gap_eV": 3.23, "growth_for_these_energies": {"favours_the_defect": "most", "chemical_potentials_from_elements_at_0_K_eV": {"Zn": 0.0, "Te": -1.07}, "in_equilibrium_with": ["the phases into which the crystal would decompose, in its place", "elemental Zn", "solid MgTe from the Materials Project"]}, "opposite_growth": {"chemical_potentials_from_elements_at_0_K_eV": {"Zn": -0.98, "Te": -0.09}, "in_equilibrium_with": ["the phases into which the crystal would decompose, in its place", "solid MgTe from the Materials Project", "solid MgTe₂ from the Materials Project"], "adds_to_formation_energy_eV": 1.96}, "unpaired_electrons": {"+2": 0, "+1": 1, "0": 0, "-1": 1}, "capture_of_a_carrier": {"charge_before": 1, "captures": "electron", "zero_phonon_line_eV": 1.42, "relaxation_energy_eV": 0.59, "mean_phonon_energy_meV": 17, "huang_rhys_factor": null, "classical_barrier_to_nonradiative_capture_eV": 0.3, "emission_peak_if_radiative_eV": 0.83, "emission_width_at_300_K_eV": 0.42}}, "ground_state": {"method": "r²SCAN+rVV10", "program": "our DFT code", "energy_above_hull_meV_per_atom": 15, "magnetic_order": "none"}, "notes_on_the_results": {"notes": ["Aligned by the mean electrostatic potential, HSE06's valence-band top lies 0.27 eV below r²SCAN+rVV10's, and its conduction-band bottom 0.15 eV above r²SCAN+rVV10's, whose gap is 2.40 eV with the supercell's settings. These values leave out spin–orbit coupling, which narrows the ground state's gap by 0.26 eV. Unless it is said below, a deep level stays put while those edges move, so its depth changes by that edge's shift.", "At a charge of −1, with one unpaired electron and 53% of the atoms' spin on one Zn and one Mg, it has 1 Zn at 2.35 Å and 3 Mg at 2.66 to 2.71 Å, where Te had 1 Zn at 2.66 Å and 3 Mg at 2.78 Å, and lies 0.4 Å off the site. At a charge of 0, it has 1 Zn at 2.41 Å and 3 Mg at 2.73 to 2.86 Å, where Te had 1 Zn at 2.66 Å and 3 Mg at 2.78 Å, and lies 0.5 Å off the site, and one Zn atom has moved 1.0 Å off its site. At a charge of +1, with one unpaired electron and 52% of the atoms' spin on two Zn, it has 1 Zn at 2.48 Å and 2 Mg at 2.93 Å, where Te had 1 Zn at 2.66 Å and 3 Mg at 2.78 Å, and lies 0.5 Å off the site. At a charge of +2, it has 3 Mg at 2.91 to 2.97 Å and 3 Te at 3.02 to 3.08 Å, where Te had 1 Zn at 2.66 Å and 3 Mg at 2.78 Å, and lies 2.3 Å off the site, and one Zn atom has moved 0.8 Å away from the defect's site.", "At a charge of −2 it or the atoms near it can rearrange, but the best such structure that was found misses being stable by 0.13 eV where it comes nearest: it has 1 Zn at 2.35 Å and 3 Mg at 2.50 to 2.69 Å, where Te had 1 Zn at 2.66 Å and 3 Mg at 2.78 Å, and lies 0.6 Å off the site, and 2 Mg atoms have moved 0.7 to 0.8 Å towards the defect's site.", "These energies put the crystal 15 meV per atom above its competing phases, which is within the functional's error, so the chemical potentials are those at which those phases coexist.", "At a charge of +1 the defect can capture an electron from the conduction-band bottom, which frees 1.42 eV. The atoms then move, by 15.3 amu^½ Å in mass-weighted distance, and give 0.59 eV to phonons, so the emission peaks at 0.83 eV. Of that relaxation, 0.08 eV is the correction for the cell's size, mostly for the ions' polarisation beyond it. The motion and its forces are only those within the cell. By the forces that set off that motion, the phonons' mean energy is 17 meV, and so the Huang–Rhys factor is 35. That makes the band 0.23 eV wide at half its height in the cold, and 0.42 eV at 300 K. The two states' parabolas cross 0.30 eV up, which is the classical barrier to capture without light. Any error in HSE06's gap passes into these energies. Stiff modes rule the phonons' mean energy, and far softer ones the atoms' motion, so that Huang–Rhys factor can't be trusted. In our tests in GaN, this method's emission peaks were 0.15 to 0.9 eV too low.", "With the Fermi level at the valence-band top, the formation energy is 16.46 eV at a charge of −4. By these runs that charge is never stable, and in a larger cell the defect may not keep it.", "The size correction reaches 2.2 eV, so the energy at a charge of −3 is less sure. The charge +1 is stable by only 0.06 eV, which is within this method's error, so it may not be stable at all. No charge more positive than +2 was calculated, though it may reach one, so a level may be missing, and the formation energy too high. At a charge of +2 it has moved so far that it is really an interstitial beside a vacancy. Only the nearest neighbours are listed, so longer bonds may be left out. HSE06 often makes so wide a gap too narrow, by a few tenths of an eV or, in the widest, by over 2 eV, so levels may lie further from one edge or both than is given, and one just inside the true gap may be missed. The edges' error also passes into the formation energies of charged states, and of those with a shallow or localised carrier."]}, "run_times": {"this_property": ["Our DFT code, r²SCAN single point, 2 runs (8 atoms): 4 s (32 k-points) and 30 s (256 k-points) on 4 vCPUs (Intel Xeon).", "Our DFT code, r²SCAN single point with band energies, 3 runs (8 atoms): from 7 s (32 k-points, bands at 4 k-points) to 11 s (32 k-points, bands at 19 k-points) on 4 vCPUs (Intel Xeon), summing to 25 s.", "Our DFT code, HSE06 single point (8 atoms, 32 k-points): 23 s on 16 vCPUs (Intel Xeon).", "Our DFT code, r²SCAN DFPT Γ-point phonons, permittivity and Born charges with their ground state (8 atoms, 54 k-points, 96-point k-mesh for the field's response in a reduced basis): 14 min on 4 vCPUs (Intel Xeon).", "pydefect, finite-size charge corrections, 30 runs: 2 to 5 s each on 4 vCPUs, summing to 68 s.", "Its runs, timed or not, include those on the perfect crystal, and any on an element, but not those behind its hull of competing phases."]}}